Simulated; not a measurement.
{"formula": "Zr2NiAu3Al2", "space_group": "P3m1", "property": "relaxed structure and formation energy", "method": {"name": "r²SCAN", "program": "our DFT code", "known_error": "On alloys and other crystals with few anions or none in our tests, it missed measured formation enthalpies by 0.05 eV per atom and volumes by 1.5% on average. Its competing phases and elements may have used any of our builds. Put on one zero, their energies agreed within 0.13 meV per atom in nine of ten, but about one magnetic run in fifty ended in another state."}, "notes": ["A learned potential took the relaxation's first steps, and DFT finished it. No distortion of lower symmetry was looked for, except any that an order of spins or orbitals brings, so the crystal may be unstable against one.", "The values with spin–orbit coupling rest on a further run, with no atom moved. All the others leave it out. In our tests on six compounds, our DFT code and VASP differed by 0.01 eV per atom on average in the coupling's effect on the formation energy.", "The hull is built from a list of measured and predicted phases of these elements, in the same method. Most of those were relaxed by a learned potential and then loosely by DFT, which in a few left the potential's cell as it was.", "In our tests the cohesive energies of 22 transition metals missed by 0.4 eV per atom on average, and a compound carries its elements' errors in proportion.", "The states at the Fermi level are averaged over about 0.1 eV.", "A label such as Zr1 counts that element's sites, in the structure's order.", "The formation energy is relative to ω-Zr (lower in r²SCAN than its usual form), ferromagnetic fcc Ni, fcc Au and fcc Al.", "Our list of phases has no other structure of this formula, so none was compared."], "values": {"formation_energy_eV_per_atom": -0.614, "energy_above_hull_meV_per_atom": 52, "cohesive_energy_eV_per_atom": 4.8, "band_gap_eV": 0.0, "states_at_fermi_level_per_eV_per_atom": 0.44, "unenhanced_sommerfeld_coefficient_mJ_per_K2_per_mol_of_atoms": 1.03, "density_g_per_cm3": 10.52, "volume_Å3_per_atom": 17.47, "magnetic_order": "none", "formation_energy_with_spin_orbit_eV_per_atom": -0.649, "band_gap_with_spin_orbit_eV": 0.0, "states_at_fermi_level_with_spin_orbit_per_eV_per_atom": 0.44, "dimensions_of_bonding": 3, "is_polar": true, "nearest_neighbours_Å": {"Ni–Al": 2.54, "Au–Al": 2.64, "Zr–Ni": 2.7, "Zr–Au": 2.73}, "neighbours": {"Zr1": "1 Ni at 2.70 Å, 7 Au (3 at 2.88, 3 at 2.89 and 1 at 3.06 Å) and 6 Al (3 at 3.38 and 3 at 3.42 Å)", "Zr2": "5 Au (1 at 2.73, 3 at 2.84 and 1 at 2.97 Å), 3 Ni at 2.89 Å and 6 Al (3 at 3.09 and 3 at 3.29 Å)", "Ni": "3 Al at 2.54 Å, 4 Zr (1 at 2.70 and 3 at 2.89 Å) and 4 Au (1 at 2.75 and 3 at 2.83 Å)", "Au1": "3 Al at 2.64 Å, 1 Ni at 2.75 Å, 4 Zr (3 at 2.84 and 1 at 3.06 Å) and 3 Au at 3.00 Å", "Au2": "3 Al at 2.68 Å, 4 Zr (1 at 2.73 and 3 at 2.88 Å), 1 Au at 2.82 Å and 3 Ni at 2.83 Å", "Au3": "3 Al at 2.65 Å, 4 Au (1 at 2.82 and 3 at 3.00 Å) and 4 Zr (3 at 2.89 and 1 at 2.97 Å)", "Al1": "3 Ni at 2.54 Å, 3 Au at 2.68 Å and 6 Zr (3 at 3.09 and 3 at 3.42 Å)", "Al2": "6 Au (3 at 2.64 and 3 at 2.65 Å) and 6 Zr (3 at 3.29 and 3 at 3.38 Å)"}, "shortest_distances_of_other_pairs_Å": {"Al–Al": 3.93}, "lowest_mixture_of_other_formulas": [{"formula": "ZrAu2", "space_group": "I4/mmm", "share_of_atoms": 0.375, "formation_energy_eV_per_atom": -0.637, "structure_is_from": "the Materials Project"}, {"formula": "ZrAuAl", "space_group": "Pnma", "share_of_atoms": 0.375, "formation_energy_eV_per_atom": -0.689, "structure_is_from": "Alexandria"}, {"formula": "NiAl", "space_group": "Pm-3m", "share_of_atoms": 0.25, "formation_energy_eV_per_atom": -0.676, "structure_is_from": "the Materials Project"}], "energy_above_that_mixture_meV_per_atom": 52}, "structure": {"cell": {"a": 4.354, "c": 8.516}, "sites": [["Zr", "1a", 0, 0, 0], ["Zr", "1b", "1/3", "2/3", 0.4843], ["Ni", "1a", 0, 0, 0.3167], ["Au", "1a", 0, 0, 0.6401], ["Au", "1b", "1/3", "2/3", 0.1641], ["Au", "1b", "1/3", "2/3", 0.8335], ["Al", "1c", "2/3", "1/3", 0.2726], ["Al", "1c", "2/3", "1/3", 0.7339]], "relaxed_in": "r²SCAN", "before_relaxation": {"source": "a calculated one from the Open Quantum Materials Database", "space_group": "P3m1", "cell": {"a": 4.406, "c": 8.57}, "sites": [["Zr", "1a", 0, 0, 0], ["Zr", "1b", "1/3", "2/3", 0.4845], ["Ni", "1a", 0, 0, 0.3188], ["Au", "1a", 0, 0, 0.6405], ["Au", "1b", "1/3", "2/3", 0.1662], ["Au", "1b", "1/3", "2/3", 0.8346], ["Al", "1c", "2/3", "1/3", 0.2686], ["Al", "1c", "2/3", "1/3", 0.7433]]}}, "notes_on_the_results": {"notes": ["No lower state came from starting with parallel or opposed spins."]}, "run_times": {"relaxation_and_ground_state": ["The learned potential PET-OMat, first guess at the structure, which DFT may not use (8 atoms): 11 s on 4 vCPUs (AMD EPYC).", "Our DFT code, r²SCAN single point, 8 runs: from 8 s (8 atoms, 256 k-points, light settings) to 44 s (16 atoms, 128 k-points, spin-polarised, light settings) on 4 vCPUs (AMD EPYC), summing to 2.5 min.", "Our DFT code, r²SCAN single point, 2 runs (16 atoms, 128 k-points, spin-polarised, light settings): 22 to 26 s each on 16 vCPUs (AMD EPYC).", "Our DFT code, r²SCAN relaxation (8 atoms, 375 k-points, 5 steps): 7 s on 16 vCPUs (AMD EPYC).", "Our DFT code, r²SCAN single point with band energies (8 atoms, 405 k-points, bands at 208 k-points): 13 s on 16 vCPUs (AMD EPYC).", "Our DFT code, r²SCAN single point with density of states (8 atoms, 196 k-points, 1,568-point k-mesh for the density of states): 22 s on 4 vCPUs (AMD EPYC).", "Our DFT code, r²SCAN+SOC single point with density of states (8 atoms, 196 k-points, 1,568-point k-mesh for the density of states): 26 s on 16 vCPUs (AMD EPYC).", "Together these used 37 vCPU-minutes."]}}